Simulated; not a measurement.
{"formula": "V6MnNi", "space_group": "P4/mmm", "property": "magnetic ordering temperature, exchange couplings and magnons", "method": {"name": "r²SCAN linear response, with a classical Monte Carlo", "program": "The DFT code and UppASD 6.0.2"}, "notes": ["The spins are turned slightly, with all the electrons free to relax, and the energy is mapped on E = −Σ J e·e over pairs of unit vectors, so a positive J favours parallel spins.", "The Curie–Weiss temperature is much rougher than an ordering temperature, and can have the wrong sign where couplings compete.", "A coupling's neighbours are the number of such pairs that an atom of its first site has, on average.", "An element's sites are numbered as they come in the structure.", "The remaining notes are on the crystal's structure and ground state.", "r²SCAN can give a metal moments that are too large, or that the real one lacks, and can choose the wrong order."], "caution": "Some of these results are doubtful; see the notes after them.", "structure": {"cell": {"a": 4.144, "c": 5.876}, "sites": [["V", "1a", 0, 0, 0], ["V", "1d", 0.5, 0.5, 0.5], ["V", "4i", 0, 0.5, 0.2532], ["Mn", "1b", 0, 0, 0.5], ["Ni", "1c", 0.5, 0.5, 0]], "relaxed_in": "r²SCAN", "starting_structure": "a calculated one from the Open Quantum Materials Database"}, "values": {"curie_temperature_K": null, "mean_field_temperature_K": 883, "curie_weiss_temperature_K": -1540, "model_keeps_the_order": true, "magnon_bandwidth_meV": 577, "mean_spins_with_what_they_induce_μB": {"V1": 1.23, "V2": 1.07, "V3": 0.82, "Mn": 1.55}, "chief_couplings": [{"pair": "V2–V3", "distance_Å": 2.53, "neighbours": 8, "spins": "opposed", "J_meV": -21.7}, {"pair": "V3–Mn", "distance_Å": 2.53, "neighbours": 2, "spins": "opposed", "J_meV": -56.7}, {"pair": "V1–V3", "distance_Å": 2.55, "neighbours": 8, "spins": "opposed", "J_meV": -26.5}, {"pair": "V3–V3", "distance_Å": 2.9, "neighbours": 1, "spins": "parallel", "J_meV": -15.1}, {"pair": "V3–V3", "distance_Å": 2.93, "neighbours": 4, "spins": "parallel", "J_meV": -6.1}, {"pair": "V3–V3", "distance_Å": 5.1, "neighbours": 2, "spins": "parallel", "J_meV": -13.1}, {"pair": "V3–V3", "distance_Å": 5.1, "neighbours": 2, "spins": "parallel", "J_meV": 0.7}, {"pair": "V2–Mn", "distance_Å": 2.93, "neighbours": 4, "spins": "parallel", "J_meV": -0.23}, {"pair": "Mn–Mn", "distance_Å": 4.14, "neighbours": 4, "spins": "parallel", "J_meV": -17.3}, {"pair": "V1–Mn", "distance_Å": 2.94, "neighbours": 2, "spins": "parallel", "J_meV": -8.6}]}, "ground_state": {"method": "r²SCAN", "program": "dft", "energy_above_hull_meV_per_atom": 63, "magnetic_order": "ferrimagnetic"}, "notes_on_the_results": {"notes": ["In this calculation it is a metal. The moment on Ni (0.28 μB) counts as induced, and not as a spin. Induced moments are by Hirshfeld's partitioning.", "All of one atom's couplings add up to: V1 +259, V2 +259, V3 +103, Mn +471 meV. In such a sum each counts as positive where it favours this order. The model fades them out between 12 and 24 Å, and each sum is of the faded ones, though the chief couplings are given whole. In the model, parallel spins lie 308 meV per spin above this order, with the structure held.", "This order isn't quite stable in the model, but cooling it in UppASD finds nothing that is lower by a thousandth of its energy.", "In a classical Monte Carlo (UppASD) it orders at 598 K, against 883 K in mean field. In one direction the order has next to no stiffness, so the Monte Carlo's figure depends much on the shape of the sample that was simulated, and isn't given as a value. In a ferrimagnet the Curie–Weiss temperature describes only the susceptibility far above the transition, and says little about the transition itself.", "The magnons are from linear spin-wave theory without anisotropy, and some spins twist almost freely, at least in one direction, so no stiffness is given for the long waves. The higher magnons would be broadened by the electrons' spin flips.", "The response is on a k-mesh of 864 points, with a smearing of 0.1 eV.", "A metal's distant couplings converge slowly. In our test on 142 metals of up to 16 atoms, by the force theorem, a k-mesh 1.5 times as fine, with the couplings faded out by 36 Å, changed the mean-field temperature by a median 1%. It changed those stiffnesses and magnon speeds that we would give as values by a median 3%, and one in ten by over 14%, and it reversed the order's stability against small turns in 9 of the metals.", "The remaining notes are on the crystal's structure and ground state.", "Another structure of this formula, one built by analogy with a form of V₆FeNi, in space group Pm-3, lies 42 meV per atom below the crystal."]}, "run_times": {"this_property": ["r²SCAN single point (8 atoms, 150 k-points, spin-polarised, light settings): 12 s on 4 vCPUs (Intel Xeon).", "r²SCAN single point with exchange couplings (8 atoms, 864 k-points, spin-polarised): 26 min on 8 vCPUs (Intel Xeon).", "UppASD, classical Heisenberg Monte Carlo temperature scan with the model's ground state and spin waves (7 spins and 14,170 couplings per cell, supercells of some thousands of spins): 51 min on 4 vCPUs (AMD EPYC).", "Together these used 6.9 vCPU-hours."]}}